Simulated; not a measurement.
{"formula": "HfZrN", "space_group": "P3m1", "property": "surface energy and work function", "of": {"face": "(0 0 0 1)", "terminations": ["Hf, with N at 1.23 Å beneath it as cut", "Zr, with N at 1.31 Å beneath it as cut"]}, "method": {"name": "r²SCAN on a slab", "program": "dft", "known_error": "In our r²SCAN tests on four faces of Fe and Ni, work functions were 0.25 to 1.0 eV too low, and Fe's mean surface energy matched measurement; other magnets' are untested."}, "notes": ["The slab was started in the crystal's magnetic order, and no other was tried at the face.", "The surface stress is rough: in our test on one face of a metal, it went from 0.8 to 1.9 N/m with the mesh and the thickness.", "The cut breaks 32.7 Hf–Zr (3.26 Å) bonds per nm², for the two new faces together.", "The slab's two sides differ, so its energy and stress are their means, and any pair of numbers is in the order of the terminations.", "The slab is bare and stoichiometric. A learned potential (PET-OMat) chose its cut and starting positions, from which r²SCAN relaxed it, with its middle held. A reconstruction may have been missed, and no other thickness was tried.", "The values leave out spin–orbit coupling."], "caution": "The crystal's structure or ground state is in some doubt; see the notes after the results.", "structure": {"cell": {"a": 3.255, "c": 5.215}, "sites": [["Hf", "1a", 0, 0, 0], ["Zr", "1b", "1/3", "2/3", 0.4882], ["N", "1c", "2/3", "1/3", 0.2364]], "relaxed_in": "r²SCAN", "starting_structure": "a calculated one from the Alexandria database", "slab": {"atoms": 9, "thickness_A": 15.6, "surface_cell": {"a": 3.25, "b": 3.25, "gamma": 120.0}}}, "values": {"mean_surface_energy_J_per_m2": 2.12, "work_function_eV": [4.65, 4.21], "mean_tensile_surface_stress_averaged_over_directions_N_per_m": 1.5, "outer_atoms_move_out_from_slab_middle_A": [{"Hf": -0.04}, {"Zr": -0.03}]}, "ground_state": {"method": "r²SCAN", "program": "dft", "energy_above_hull_meV_per_atom": 20, "magnetic_order": "ferromagnetic", "kind_of_order_is_decided_in_this_method": false}, "notes_on_the_results": {"notes": ["The remaining notes are on the crystal's structure and ground state.", "DFT often gives a metal weak moments that the real one lacks, so this one's may not be real."]}, "run_times": {"this_property": ["The learned potential PET-OMat, first guess at the structure, which DFT may not use (3 atoms): 7 s on 4 vCPUs (Intel Xeon).", "The learned potential PET-OMat, screening and relaxations of candidate slabs, 3 runs (at most 96 atoms): from 25 s (1 face) to 68 s (12 faces) on 16 vCPUs (AMD EPYC), summing to 2.0 min.", "r²SCAN relaxation in a fixed cell, 2 runs (spin-polarised, cell with vacuum): 84 s (9 atoms, 144 k-points, 4 steps) and 2.4 min (15 atoms, 72 k-points, 5 steps) on 4 vCPUs.", "r²SCAN relaxation in a fixed cell, 2 runs (spin-polarised, cell with vacuum, 5 steps): 46 s (12 atoms, 84 k-points) and 3.9 min (24 atoms, 48 k-points) on 16 vCPUs (AMD EPYC).", "r²SCAN single point, 8 runs (spin-polarised): from 38 s (3 atoms, 3,757 k-points) to 8.8 min (15 atoms, 153 k-points, cell with vacuum) on 4 vCPUs, summing to 29 min.", "r²SCAN single point, 4 runs (spin-polarised): from 57 s (12 atoms, 187 k-points, cell with vacuum) to 5.1 min (24 atoms, 102 k-points, cell with vacuum) on 16 vCPUs (AMD EPYC), summing to 9.4 min.", "Together these used 6.5 vCPU-hours.", "These runs were for 4 cuts of its faces together."]}}